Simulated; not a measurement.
{"formula": "AgScSnS3", "space_group": "Cmcm", "property": "effective masses", "method": {"name": "r²SCAN without spin–orbit coupling or phonons, as the bare bands' conductivity masses, averaged over each edge's carriers at 300 K", "program": "The DFT code and BoltzTraP2 26.3.1", "known_error": "In our tests against HSE06 with spin–orbit coupling, r²SCAN's mean masses were 8% off for the electrons of 12 semiconductors and 13% off for the holes of nine, which were mostly too light."}, "notes": ["A carrier's mass is the harmonic mean over directions.", "The distance to the next band is the least at one k-point, among the states within 0.1 eV of the edge.", "Coordinates of k are in the reciprocal axes of the conventional cell.", "The remaining notes are on the crystal's structure and ground state.", "r²SCAN puts Cu's and Ag's filled d levels too high, so such a compound's gap is typically 0.6 to 1.1 eV too narrow, and can close."], "values": {"electron_mass_mₑ": 0.63, "electron_masses_by_direction_mₑ": {"along b": 0.53, "along a": 0.56, "along c": 0.91}, "electron_density_of_states_mass_mₑ": 2.4, "effective_density_of_conduction_states_at_300_K_per_cm3": 9.4e+19, "conduction_bottom_at": "zone-boundary point k = (0.5, 0.5, 0.5)", "distance_to_the_next_conduction_band_eV": 0.0, "hole_mass_mₑ": 0.74, "hole_masses_by_direction_mₑ": {"along b": 0.33, "along a": 1.6, "along c": 2.4}, "hole_density_of_states_mass_mₑ": 1.3, "effective_density_of_valence_states_at_300_K_per_cm3": 3.6e+19, "valence_top_at": "Γ", "distance_to_the_next_valence_band_eV": 0.18}, "structure": {"cell": {"a": 3.763, "b": 14.116, "c": 10.175}, "sites": [["Ag", "4c", 0, 0.3369, 0.25], ["Sc", "4a", 0, 0, 0], ["Sn", "4c", 0, 0.6721, 0.25], ["S", "4c", 0, 0.0434, 0.25], ["S", "8f", 0, 0.3758, 0.0192]], "relaxed_in": "r²SCAN", "starting_structure": "a calculated one from the Open Quantum Materials Database"}, "ground_state": {"method": "r²SCAN", "program": "dft", "energy_above_hull_meV_per_atom": 39, "magnetic_order": "none"}, "notes_on_the_results": {"notes": ["Two bands meet at the conduction bottom, to within 5 meV."]}, "run_times": {"this_property": ["r²SCAN single point with band energies, 2 runs (12 atoms, 48 k-points): 7 s (bands at 2 k-points) and 14 s (bands at 48 k-points) on 4 vCPUs (AMD EPYC).", "r²SCAN single point with band energies, 5 runs (12 atoms, 48 k-points): from 12 s (bands at 253 k-points) to 17 s (bands at 320 k-points) on 16 vCPUs (AMD EPYC), summing to 71 s.", "BoltzTraP2, band interpolation and Boltzmann transport (12 atoms, 4 bands, 785 irreducible k-points): 26 s on 4 vCPUs (Intel Xeon).", "Together these used 22 vCPU-minutes."]}}